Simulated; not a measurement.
{"formula": "La2SbS5Br", "space_group": "Pnma", "property": "spin–orbit splittings at the band edges", "method": {"name": "r²SCAN with spin–orbit coupling", "program": "dft", "known_error": "In our tests on 11 semiconductors with no atom heavier than tellurium, r²SCAN's split-off energies were typically 5% under the measured ones (in Carrier and Wei, arXiv:cond-mat/0403409), while its gaps are usually too narrow, and its spin splittings have had only one test against measurement (Sakano et al., arXiv:1205.3005)."}, "notes": ["The bands, and so the gap, were made self-consistent with spin–orbit coupling, with no atom moved.", "The crystal has an inversion, which with time reversal keeps every level twofold, so no band's spins are split.", "Coordinates of k are in the reciprocal axes of the conventional cell.", "The remaining notes are on the crystal's structure and ground state.", "The gap in r²SCAN is typically 20 to 30% too narrow, by our tests."], "structure": {"cell": {"a": 9.002, "b": 5.473, "c": 18.072}, "sites": [["La", "4c", 0.1588, 0.25, 0.2003], ["La", "4c", 0.226, 0.25, 0.469], ["Sb", "4c", 0.0144, 0.25, 0.6674], ["S", "4c", 0.28, 0.25, 0.6413], ["S", "4c", 0.4269, 0.25, 0.9578], ["S", "4c", 0.4841, 0.25, 0.1556], ["S", "8d", 0.1513, 0.56, 0.827], ["Br", "4c", 0.0988, 0.25, 0.0285]], "relaxed_in": "r²SCAN", "starting_structure": "a calculated one from the Materials Project"}, "values": {"r²SCAN_gap_without_the_coupling_eV": 1.73, "r²SCAN_gap_with_the_coupling_eV": 1.71, "valence_top_at": "zone-boundary point k = (0, 0.5, 0.5)", "conduction_bottom_at": "zone-boundary point k = (0, 0.5, 0.5)", "valence_spin_splitting_meV": 0, "valence_spin_splitting_coefficient_α_eV_Å": 0, "conduction_spin_splitting_meV": 0, "conduction_spin_splitting_coefficient_α_eV_Å": 0}, "ground_state": {"method": "r²SCAN", "program": "dft", "energy_above_hull_meV_per_atom": 0, "magnetic_order": "none"}, "notes_on_the_results": {"notes": ["Without the coupling, neither edge is a threefold level that lies clear of the other bands, so no split-off energy is given."]}, "run_times": {"this_property": ["r²SCAN+SOC single point with band energies (36 atoms, 12 k-points, with a search for the band edges over many further k-points): 45 s on 16 vCPUs (AMD EPYC)."]}}